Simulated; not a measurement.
{"formula": "Y2MgCoO6", "space_group": "P2_1/c", "property": "orbital make-up of the electronic states", "method": {"name": "r²SCAN+U (U = 2.3 eV on Co), with Löwdin's projections of the states", "program": "our DFT code", "known_error": "In our tests on eleven compounds of Cr to Ni, VASP's U, which acts on other orbitals than our DFT code's, gave the d states 1 to 9 points more of the valence edge, in one made the lowest empty state another band's, and moved the d states' centre up by up to 0.4 eV and the anion's p down by up to 0.6 in the five where those were compared, while another choice of orbitals often changes a share by 10 to 60% of itself."}, "notes": ["Our DFT code projects the states on free atoms' orbitals, made orthogonal by Löwdin's method, and our own script averages over energy, so counts and shares are approximate.", "A shell's centre is the mean energy of the middle 80% of its filled states, over all its element's atoms, and its marks are the means around their 10% and 90% points. Its count includes its share of the bonds, so a formally empty shell has one too.", "What a shell has below the lowest energy that is counted, as in the 2s bands of N, O and F, is left out, so its count can be short.", "Energies are from the valence-band top, and states are counted down to −12 eV. A shell may have gaps between its marks, so its centre is a mean and needn't be a level. Weight in a distant band can pull a mark far out, and the centre too.", "The U lowers the filled states of the shell that it acts on and raises the empty ones, so these figures depend on its size.", "The shares of the highest filled and the lowest empty state are means over any states that are degenerate with them. Those within 0.3 eV can differ, since a flatter band nearby can outweigh that state.", "The rest of the states lies in shells that aren't named, such as most elements' outer s, or in no orbital, as between the atoms. Most metals' empty p shells aren't projected on, so their neighbours' counts and shares take in part of that weight.", "The d shell of Y is wide enough to take in part of the neighbours' states, so its weight in the filled states can be too high.", "The remaining notes are on the crystal's structure and ground state.", "In our tests on oxides, the gap in r²SCAN with a U missed measured ones by 0.5 eV on average, and was about as often too wide as too narrow.", "r²SCAN+U can choose the wrong magnetic order, or give one to a crystal that really has none."], "caution": "The crystal's structure or ground state is in some doubt; see the notes after the results.", "structure": {"cell": {"a": 5.219, "b": 5.494, "c": 9.104, "beta": 124.88}, "sites": [["Y", "4e", 0.2659, 0.0667, 0.7488], ["Mg", "2a", 0, 0, 0], ["Co", "2d", 0.5, 0, 0.5], ["O", "4e", 0.1617, 0.0318, 0.2608], ["O", "4e", 0.2563, 0.6892, 0.0491], ["O", "4e", 0.3693, 0.2108, 0.054]], "relaxed_in": "r²SCAN+U (U = 2.3 eV on Co)", "starting_structure": "a calculated one from the Alexandria database"}, "values": {"filled_shells": {"Y 4d": {"electrons_per_atom": 1.2, "centre_eV": -2.58, "lower_mark_eV": -4.7, "upper_mark_eV": -0.8}, "Co 3d": {"electrons_per_atom": 6.9, "centre_eV": -3.32, "lower_mark_eV": -5.3, "upper_mark_eV": -0.5}, "O 2p": {"electrons_per_atom": 5.0, "centre_eV": -2.08, "lower_mark_eV": -4.5, "upper_mark_eV": -0.4}}, "shares_within_0.3_eV_of_the_valence_band_top_percent": {"O 2p": 76, "Co 3d": 20, "Y 4d": 2, "the rest": 2}, "shares_within_0.3_eV_of_the_conduction_band_bottom_percent": {"Co 3d": 78, "O 2p": 18, "Y 4d": 2, "the rest": 1}, "shares_of_the_highest_filled_state_percent": {"O 2p": 65, "Co 3d": 32, "Y 4d": 1, "the rest": 2}, "shares_of_the_lowest_empty_state_percent": {"Co 3d": 81, "O 2p": 14, "Y 4d": 2, "the rest": 2}}, "ground_state": {"method": "r²SCAN+U", "program": "our DFT code", "energy_above_hull_meV_per_atom": 16, "magnetic_order": "antiferromagnetic"}, "notes_on_the_results": {"notes": ["The remaining notes are on the crystal's structure and ground state.", "The electrons with a U may settle in several states, and this is the lowest that a search found in this cell."]}, "run_times": {"this_property": ["Our DFT code, r²SCAN+U single point with density of states (40 atoms, 45 k-points, 490-point k-mesh for the density of states, spin-polarised): 3.2 min on 16 vCPUs (AMD EPYC)."]}}